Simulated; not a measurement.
{"formula": "La8Sn5Te", "space_group": "I-4", "property": "Mössbauer parameters", "of": {"nucleus": "119Sn"}, "method": {"name": "r²SCAN", "program": "dft", "known_error": "In our tests its isomer shifts missed 27 measured ones by 0.12 mm/s on average, and its splittings were typically a quarter off, and too large for tin(II)."}, "notes": ["The parameters are for atoms at rest. Velocities are for the γ ray of 23.87 keV. The splitting has the sign of eQVzz, for the excited level's tabulated quadrupole moment Q of −132 mb (Stone, IAEA, INDC(NDS)-0833, 2021). A site's number counts its element's sites in the structure's order.", "The hyperfine field rests on the calculated magnetic order, leaves out its orbital and dipolar parts, and isn't given as a value. At Sb in Pd₂MnSb it was 15% too large (Phys. Rev. C 13, OSTI 7362589).", "The isomer shift is against CaSnO₃ or SnO₂, from the density at the nucleus by a straight line that is fitted to the measured shifts of 27 sites. How well it ranks similar crystals hasn't been tested.", "Spin–orbit coupling is left out, which can move the gradients at and beside Sn and Te. In our tests it moved some heavy elements' by next to nothing, and Bi's in Bi₂Se₃ by over half.", "The gradients are those of the magnetic state, whose order, uneven filling of the orbitals or slight distortion can give a site a gradient or an asymmetry that the structure's symmetry forbids."], "caution": "The crystal's structure or ground state is in some doubt; see the notes after the results.", "values": {"sites": {"Sn1": {"isomer_shift_mm_per_s": 1.93, "quadrupole_splitting_mm_per_s": -0.5, "Vzz_1e21_V_per_m2": 6.01, "asymmetry": 0, "Vzz_axis": "along c", "contact_hyperfine_field_T": null}, "Sn2": {"isomer_shift_mm_per_s": 1.9, "quadrupole_splitting_mm_per_s": -0.39, "Vzz_1e21_V_per_m2": 4.59, "asymmetry": 0.46, "Vzz_axis": "at right angles to c", "contact_hyperfine_field_T": null}}, "mean_isomer_shift_mm_per_s": 1.91}, "structure": {"cell": {"a": 9.813, "c": 9.817}, "sites": [["La", "8g", 0.0709, 0.3178, 0.9407], ["La", "8g", 0.0724, 0.1773, 0.3048], ["Sn", "2a", 0, 0, 0], ["Sn", "8g", 0.1264, 0.2491, 0.6233], ["Te", "2c", 0, 0.5, 0.25]], "relaxed_in": "r²SCAN", "starting_structure": "a calculated one from the Alexandria database"}, "ground_state": {"method": "r²SCAN", "program": "dft", "energy_above_hull_meV_per_atom": 16, "magnetic_order": "ferromagnetic", "kind_of_order_is_decided_in_this_method": false}, "notes_on_the_results": {"notes": ["At Sn1 the calculation gives a contact hyperfine field of −3.4 T, counted as positive along the crystal's net spin moment.", "At Sn2 the calculation gives a contact hyperfine field of −3.7 T, counted as positive along the crystal's net spin moment.", "By Löwdin's projections, Sn1's valence shell holds 1.40 s and 3.16 p electrons, of which the p orbital along the axis of Vzz holds 1.04 electrons, and the two across it 1.06 each on average; Sn2's valence shell holds 1.39 s and 3.19 p electrons, of which the p orbital along the axis of Vzz holds 1.07 electrons, and the two across it 1.06 each on average. These counts move charge from anions to cations, so they compare only between sites with like neighbours, and to about 0.03 electron. In our tests an imbalance of under 0.2 electron followed the gradient poorly. In a few test crystals an s electron was worth about +3.6 mm/s of shift, and a p electron −0.4.", "The remaining notes are on the crystal's structure and ground state.", "The magnetic order is undecided, since the lowest states are too close to rank with confidence. DFT often gives a metal weak moments that the real one lacks, so this one's may not be real."]}, "run_times": {"this_property": ["r²SCAN single point with electric field gradients, 2 runs (14 atoms, spin-polarised): 82 s (192 k-points) and 2.5 min (500 k-points) on 16 vCPUs (AMD EPYC).", "r²SCAN single point (14 atoms, 192 k-points, spin-polarised): 92 s on 16 vCPUs (AMD EPYC).", "Together these used 86 vCPU-minutes."]}}